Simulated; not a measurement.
{"formula": "AgBiSnSe3", "space_group": "P2_1/m", "property": "spin–orbit splittings at the band edges", "method": {"name": "r²SCAN with spin–orbit coupling", "program": "dft", "known_error": "In our tests on 11 semiconductors with no atom heavier than tellurium, r²SCAN's split-off energies were typically 5% under the measured ones (in Carrier and Wei, arXiv:cond-mat/0403409), while its gaps are usually too narrow, and its spin splittings have had only one test against measurement (Sakano et al., arXiv:1205.3005)."}, "notes": ["The bands, and so the gap, were made self-consistent with spin–orbit coupling, with no atom moved.", "The crystal has an inversion, which with time reversal keeps every level twofold, so no band's spins are split.", "Coordinates of k are in the reciprocal axes of the conventional cell.", "The remaining notes are on the crystal's structure and ground state.", "The ground state's two gaps alone don't show whether spin–orbit coupling has inverted the bands.", "r²SCAN+rVV10 puts Cu's and Ag's filled d levels too high, so such a compound's gap is typically 0.6 to 1.1 eV too narrow, and can close.", "With spin–orbit coupling a gap in r²SCAN+rVV10 is usually too narrow, unless the bands are inverted, so it needn't be nearer the real one than the gap without."], "caution": "Some of these results are doubtful; see the notes after them.", "structure": {"cell": {"a": 8.428, "b": 4.086, "c": 9.283, "beta": 100.88}, "sites": [["Ag", "2e", 0.0748, 0.25, 0.0917], ["Bi", "2e", 0.6856, 0.25, 0.6406], ["Sn", "2e", 0.2135, 0.25, 0.7761], ["Se", "2e", 0.0866, 0.25, 0.3781], ["Se", "2e", 0.5778, 0.25, 0.3339], ["Se", "2e", 0.7378, 0.25, 0.9915]], "relaxed_in": "r²SCAN+rVV10", "starting_structure": "a calculated one from the Alexandria database"}, "values": {"r²SCAN_gap_without_the_coupling_eV": 1.0, "r²SCAN_gap_with_the_coupling_eV": 0.72, "valence_top_at": "near k = (0.1, 0.06, −0.26)", "conduction_bottom_at": "near k = (0.38, 0, −0.5)", "valence_spin_splitting_meV": 0, "valence_spin_splitting_coefficient_α_eV_Å": 0, "conduction_spin_splitting_meV": 0, "conduction_spin_splitting_coefficient_α_eV_Å": 0}, "ground_state": {"method": "r²SCAN+rVV10", "program": "dft", "energy_above_hull_meV_per_atom": 74, "magnetic_order": "none"}, "notes_on_the_results": {"notes": ["In so narrow a gap the coupling may have inverted the bands, which this calculation doesn't check.", "Without the coupling, neither edge is a threefold level that lies clear of the other bands, so no split-off energy is given."]}, "run_times": {"this_property": ["r²SCAN single point, 2 runs (12 atoms): 11 s (36 k-points) and 20 s (120 k-points) on 4 vCPUs (AMD EPYC).", "r²SCAN single point with band energies, 3 runs (12 atoms, 36 k-points): from 12 s (bands at 75 k-points) to 13 s (bands at 83 k-points) on 16 vCPUs (AMD EPYC), summing to 38 s.", "r²SCAN single point with band energies (12 atoms, 36 k-points, bands at 38 k-points): 24 s on 4 vCPUs (AMD EPYC).", "r²SCAN+SOC single point with band energies (12 atoms, 36 k-points, with a search for the band edges over many further k-points): 19 s on 16 vCPUs (AMD EPYC).", "Together these used 19 vCPU-minutes."]}}